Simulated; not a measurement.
{"formula": "BaFe12O19", "space_group": "P6_3/mmc", "property": "the electronic and static permittivities, Born charges and optical vibrations at Γ", "method": {"name": "the dielectric response, starting from the crystal as relaxed in RPBE", "program": "our DFT code", "run_in": "RPBE", "as_run": ["Our DFT code calculated the response to a field and the vibrations at Γ by perturbation theory in RPBE, for the relaxed crystal, in its magnetic order."], "by_quantity": ["birefringence: RPBE, of the electrons alone, at long wavelengths; in size", "refractive index: RPBE, of the electrons alone, at long wavelengths"], "in_general": "Perturbation theory gives the electronic permittivity and, except in most magnets, the Born charges. Where it can't take the ground state's functional, another stands in. Harmonic vibrations give the ions' part. Against measurements, r²SCAN's electronic permittivity was typically 5% off (HSE06's 2%), at worst 31% high or 66% low, and the top frequency 3%. Across 120 crystals, r²SCAN's static permittivity was typically 4% off below 20, and 21% above. Our DFT code gives the electrons' response and force constants. A repeat uses VASP. Our own scripts take slopes where runs give only forces or Berry phases, impose symmetry and sum rules, find the modes, and apply Gonze and Lee's formulas.", "caveats": ["In our tests r²SCAN's ε∞ was 7% above measurement in GaAs, but 29% in Cu₂O, whose band edge has d states."]}, "notes": ["Our DFT code calculated the response to a field and the vibrations at Γ by perturbation theory in RPBE, for the relaxed crystal, in its magnetic order."], "caution": "Some of these results are doubtful; see the notes after them.", "structure": {"cell": {"a": 5.948, "c": 23.62}, "sites": [["Ba", "2c", "1/3", "2/3", 0.25], ["Fe", "2a", 0, 0, 0], ["Fe", "2b", 0, 0, 0.25], ["Fe", "4f", "1/3", "2/3", 0.5259], ["Fe", "4f", "1/3", "2/3", 0.6897], ["Fe", "12k", 0.1692, 0.3384, 0.108], ["O", "4e", 0, 0, 0.1501], ["O", "4f", "1/3", "2/3", 0.0551], ["O", "6h", 0.8186, 0.6372, 0.25], ["O", "12k", 0.1588, 0.3176, 0.5514], ["O", "12k", 0.4999, -0.0002, 0.1499]], "relaxed_in": "RPBE", "starting_structure": "a measured one from the Crystallography Open Database"}, "values": {"electronic_permittivity": 14.9, "static_permittivity": null, "refractive_index": 3.86, "birefringence": 0.444, "lowest_optical_vibration_at_Γ_in_cm⁻¹": -81, "highest_vibration_at_Γ_without_the_longitudinal_shift_in_cm⁻¹": 590, "highest_vibration_at_Γ_with_the_longitudinal_shift_in_cm⁻¹": 590}, "notes_on_the_results": {"notes": ["Electronic permittivity ε∞, with the ions held: 16.02 in the plane of a and b and 12.66 along c, with a mean of 14.90. Well below the gap and above the vibrations, the mean gives a refractive index of 3.860, and the birefringence is 0.444, with the lower index for a field along c. In RPBE, whose gaps are usually too narrow, the least direct gap is only 0.52 eV, so the index and the figures that follow from it may be too large. In our tests r²SCAN's ε∞ was 7% above measurement in GaAs, but 29% in Cu₂O, whose band edge has d states.", "Born charges in e, as means over directions, with their range over an element's sites: Ba +2.92, Fe +3.14 to +5.13, O −3.20 to −2.30.", "The static permittivity is too unsure to count as a result. A vibration at Γ is imaginary, at 81i cm⁻¹, so in RPBE the crystal would distort, unless zero-point motion or heat holds it. The ions' response holds only at a minimum. Moving the atoms along the vibration at 81i cm⁻¹ would lower the space group to P6_3mc. From the electrons and the real vibrations alone, the static permittivity would be 41.8 in the plane of a and b and 34.7 along c, with a mean of 39.4.", "Optical vibrations at Γ, without the longitudinal shift, run from 81i to 590 cm⁻¹, and number 189. Other imaginary ones lie at 68i cm⁻¹. The lowest one's kinetic energy is 92% Fe, and the highest one's 99% O. With the field that a long polar wave brings, the polar vibrations reach 571 cm⁻¹ at most, so the highest frequency is still the 590 of one that isn't polar.", "By site, the lowest vibration's kinetic energy is 90% Fe2."], "on_the_method": {"caveats": ["In RPBE, whose gaps are usually too narrow, the least direct gap is only 0.52 eV, so the index and the figures that follow from it may be too large.", "The static permittivity is too unsure to count as a result. A vibration at Γ is imaginary, at 81i cm⁻¹, so in RPBE the crystal would distort, unless zero-point motion or heat holds it.", "Other imaginary ones lie at 68i cm⁻¹."]}}, "run_times": {"this_calculation": ["Our DFT code, RPBE DFPT Γ-point phonons, permittivity and Born charges with their ground state (64 atoms, 98 k-points, spin-polarised): 6.9 h on 32 vCPUs (AMD EPYC)."]}}